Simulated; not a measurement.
{"formula": "Na2Zn3(SeO3)4", "space_group": "C2/c", "property": "an insulator's quasiparticle gap, as photoemission measures it", "method": {"name": "G₀W₀, starting from the crystal as relaxed in r²SCAN", "program": "dft", "settings": {"start": "r²SCAN"}, "as_run": ["G₀W₀ from r²SCAN, by the DFT code, on the structure that r²SCAN relaxed in the DFT code, with the screening's full dependence on frequency and without spin–orbit coupling or phonons. G₀W₀'s gap includes the effect of the self-energy's off-diagonal terms."], "by_quantity": ["band gap, least direct gap: G₀W₀ from r²SCAN"], "in_general": "One step of many-body perturbation theory corrects a starting functional's band edges for screened exchange and correlation. Excitons, phonons and spin–orbit coupling, which usually lower absorption edges, are left out. Started from r²SCAN it averaged 0.1 eV above 24 simple solids' measured gaps, and started from HSE06 0.3, scattering by 0.2. Those tests extrapolated the basis, where this calculation takes the DFT code's correction for it, and their errors needn't hold where compact d or f levels form a band edge. None of these tests had the self-energy's off-diagonal terms. The DFT code calculates the quasiparticle levels. Our own scripts extrapolate them in k-points, apply the DFT code's correction for the incomplete basis and the effect of its off-diagonal terms, interpolate the corrections onto the crystal's denser bands, and for heavy atoms may estimate spin–orbit coupling from its effect in r²SCAN."}, "caution": "Some of these results are doubtful; see the notes after them.", "values": {"band_gap_by_G₀W₀_from_r²SCAN_in_eV": 6.43, "least_direct_gap_by_G₀W₀_from_r²SCAN_in_eV": 6.51, "excess_of_the_least_direct_gap_over_the_band_gap_by_G₀W₀_from_r²SCAN_in_eV": 0.08}, "structure": {"cell": {"a": 12.209, "b": 6.704, "c": 14.573, "beta": 90.2}, "sites": [["Na", "8f", 0.1266, 0.1345, 0.465], ["Zn", "4e", 0, 0.2315, 0.25], ["Zn", "8f", 0.0075, 0.3122, 0.868], ["Se", "8f", 0.1403, 0.33, 0.0682], ["Se", "8f", 0.1813, 0.1014, 0.7313], ["O", "8f", 0.0301, 0.4009, 0.14], ["O", "8f", 0.0679, 0.2107, 0.9845], ["O", "8f", 0.0982, 0.0879, 0.6368], ["O", "8f", 0.1274, 0.3088, 0.7808], ["O", "8f", 0.1283, 0.0892, 0.2964], ["O", "8f", 0.1752, 0.4515, 0.524]], "relaxed_in": "r²SCAN", "starting_structure": "a measured one from the Crystallography Open Database"}, "notes_on_the_results": {"notes": ["G₀W₀ from r²SCAN, by the DFT code, on the structure that r²SCAN relaxed in the DFT code, with the screening's full dependence on frequency and without spin–orbit coupling or phonons. G₀W₀'s gap includes the effect of the self-energy's off-diagonal terms.", "Band gap by G₀W₀: 6.43 eV, indirect, from the zone-boundary point k = (1, 0, 0) to Γ. The least direct gap is 6.51 eV, at the zone-boundary point k = (1, 0, 0). Here k is in the reciprocal axes of the conventional cell.", "In r²SCAN, G₀W₀'s two edge states lie 4.10 eV apart. With bare exact exchange in place of r²SCAN's exchange and correlation they would lie 12.7 eV apart, so screening and the bands' mixing together take back 6.3 eV. The quasiparticles' weights Z are 0.79 at the top and 0.82 at the bottom.", "Convergence: 12 k-points, with the screening and the empty bands cut off at 100 eV, give an unconverged 6.12 eV between the two states that form the edges once the basis is corrected, but before the bands mix. Extrapolating the mesh, from 4 and 12 points, changes that by 0.00 eV. The DFT code's own correction for the incomplete basis, taken from two further runs on that finer mesh, one without it and one with it and with the program's own choice of bands and screening cutoff, changes it by +0.35 eV. The self-energy's off-diagonal terms, which let the bands mix, are from one more run on that mesh, and change the gap by −0.04 eV. The numerical error is about ±0.25 eV, mostly from the basis. That error's share from the basis isn't measured for this crystal, but is taken as 40% of the correction, and at least 0.25 eV. That of the mixing isn't estimated, and is left out.", "Where r²SCAN mixes Zn's filled 3d levels into the valence top, the off-diagonal terms can undo part of that and raise the top, though no second code has checked by how much. The weights Z, the gaps between the same states and any remark on the bands' order are for the states before they mix. The compact d levels of Zn converge very slowly with the basis in GW, so where they form a band edge, the gap rests on the DFT code's correction for that basis, and may be off by a few tenths of an eV. But its accuracy isn't established for Zn, where the error may be larger. Spin–orbit coupling changes r²SCAN's gap by under 0.02 eV.", "The self-energy's off-diagonal terms, which G₀W₀ usually leaves out, are included here. They change its band gap by −0.04 eV, and that figure may be off by an amount that isn't measured for this crystal."], "on_the_method": {"caveats": ["Where r²SCAN mixes Zn's filled 3d levels into the valence top, the off-diagonal terms can undo part of that and raise the top, though no second code has checked by how much. The weights Z, the gaps between the same states and any remark on the bands' order are for the states before they mix. The compact d levels of Zn converge very slowly with the basis in GW, so where they form a band edge, the gap rests on the DFT code's correction for that basis, and may be off by a few tenths of an eV. But its accuracy isn't established for Zn, where the error may be larger.", "The self-energy's off-diagonal terms, which G₀W₀ usually leaves out, are included here. They change its band gap by −0.04 eV, and that figure may be off by an amount that isn't measured for this crystal.", "The numerical error is about ±0.25 eV, mostly from the basis. That error's share from the basis isn't measured for this crystal, but is taken as 40% of the correction, and at least 0.25 eV. That of the mixing isn't estimated, and is left out."], "uncertainty_of_the_calculation": {"band gap": "0.25 eV"}}}, "run_times": {"this_calculation": ["G₀W₀@r²SCAN quasiparticle energies with their ground state (42 atoms, 4 k-points, 1,544 bands, 100 eV screening cutoff): 44 s on 16 vCPUs (Intel Xeon).", "G₀W₀@r²SCAN quasiparticle energies with their ground state (42 atoms, 12 k-points, 1,544 bands, 100 eV screening cutoff): 61 s on 60 vCPUs (AMD EPYC).", "G₀W₀@r²SCAN quasiparticle energies without the basis correction, with their ground state (42 atoms, 12 k-points, 1,544 bands, 100 eV screening cutoff): 2.4 min on 16 vCPUs (Intel Xeon).", "G₀W₀@r²SCAN quasiparticle energies with the basis correction, with their ground state (42 atoms, 12 k-points, 973 bands, 100 eV screening cutoff): 1.9 min on 16 vCPUs (Intel Xeon).", "G₀W₀@r²SCAN quasiparticle energies with the basis correction and off-diagonal terms, with their ground state (42 atoms, 12 k-points, 973 bands, 100 eV screening cutoff): 97 s on 16 vCPUs (Intel Xeon).", "r²SCAN single point with band energies, 2 runs (42 atoms, 16 k-points, bands at 3 k-points): 11 to 26 s each on 16 vCPUs (Intel Xeon).", "r²SCAN+SOC single point with band energies (42 atoms, 16 k-points, with a search for the band edges over many further k-points): 3.0 min on 16 vCPUs (Intel Xeon).", "Together these used 3.8 vCPU-hours."]}}